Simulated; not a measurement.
{"formula": "Sc3ZrNi2", "space_group": "Pmc2_1", "property": "electric field gradients and quadrupole couplings", "method": {"name": "r²SCAN", "program": "our DFT code", "known_error": "In our tests on 74 crystals, 83 quadrupole couplings of various elements lay typically 10% from the measured ones, and within 25% four times in five, though small ones can be far off."}, "notes": ["The gradients are for atoms at rest. Vzz is the tensor's principal value of largest size. A coupling is the size of eQVzz/h, for the isotope's tabulated quadrupole moment Q (Stone, IAEA, INDC(NDS)-0833, 2021). A site's number counts its element's sites in the structure's order."], "caution": "Some of these results are doubtful; see the notes after them.", "structure": {"cell": {"a": 4.487, "b": 7.949, "c": 6.263}, "sites": [["Sc", "2a", 0, 0.0802, 0], ["Sc", "2a", 0, 0.3314, 0.3728], ["Sc", "2b", 0.5, 0.1614, 0.6588], ["Zr", "2b", 0.5, 0.4213, 0.028], ["Ni", "2a", 0, 0.3462, 0.7834], ["Ni", "2b", 0.5, 0.1621, 0.251]], "relaxed_in": "r²SCAN", "starting_structure": "a calculated one from the Alexandria database"}, "values": {"sites": {"Sc1": {"Vzz_1e21_V_per_m2": 0.39, "asymmetry": 0.37, "Vzz_axis": "along b", "isotope": "45Sc", "quadrupole_coupling_size_MHz": 2.08, "highest_NQR_line_MHz": 0.44}, "Sc2": {"Vzz_1e21_V_per_m2": 1.52, "asymmetry": 0.47, "Vzz_axis": "along c (towards a neighbouring Ni)", "isotope": "45Sc", "quadrupole_coupling_size_MHz": 8.07, "highest_NQR_line_MHz": 1.69}, "Sc3": {"Vzz_1e21_V_per_m2": -1.65, "asymmetry": 0.5, "Vzz_axis": "towards a neighbouring Ni", "isotope": "45Sc", "quadrupole_coupling_size_MHz": 8.77, "highest_NQR_line_MHz": 1.83}, "Zr": {"Vzz_1e21_V_per_m2": 2.78, "asymmetry": 1.0, "isotope": "91Zr", "quadrupole_coupling_size_MHz": 11.8, "highest_NQR_line_MHz": 3.14}, "Ni1": {"Vzz_1e21_V_per_m2": 2.72, "asymmetry": 0.5, "isotope": "61Ni", "quadrupole_coupling_size_MHz": 10.6, "highest_NQR_line_MHz": 5.54}, "Ni2": {"Vzz_1e21_V_per_m2": 5.06, "asymmetry": 0.1, "isotope": "61Ni", "quadrupole_coupling_size_MHz": 19.8, "highest_NQR_line_MHz": 9.92}}}, "ground_state": {"method": "r²SCAN", "program": "our DFT code", "energy_above_hull_meV_per_atom": 20, "magnetic_order": "none"}, "notes_on_the_results": {"notes": ["The gradient at Ni1 and Ni2 is less sure than the known error says. In our repeats of gradients over 0.3 × 10²¹ V/m² that passed our other checks, our DFT code's and VASP's sizes differed by over a quarter at 17 of 48 sites of Ni and 12 of 44 of Ir, against 4% of all others.", "At Zr, Ni1 and Ni2, a coarser mesh of k-points may change the gradient by up to a quarter, or by 0.04 × 10²¹ V/m² where it is small.", "Where the asymmetry is near 1, Vzz's sign and axis say little."]}, "run_times": {"this_property": ["Our DFT code, r²SCAN single point with electric field gradients, 2 runs (12 atoms): 25 s (420 k-points) and 49 s (840 k-points) on 16 vCPUs."]}}